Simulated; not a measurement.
{"formula": "FePuF5", "space_group": "C2/c", "property": "magnetic ground state among collinear orders", "method": {"name": "r²SCAN+U (U = 2.5 eV on Fe)", "program": "dft", "known_error": "On oxides and halides with a U in our tests, it told rightly whether a magnet has a net moment or is an antiferromagnet in 158 of 184, missed measured ordered moments by 0.3 μB on average, and gave an order to 10 of 11 that really have none."}, "notes": ["The moments are spins alone, and a site's is that within a sphere whose radius is about 0.4 of its atom's shortest bond.", "A label such as F3 counts that element's sites, in the structure's order.", "The values with spin–orbit coupling rest on a further run, with no atom moved and the spins started along c. All the others leave it out. A small change in an actinide's spin doesn't show that the coupling matters little.", "A partly filled 5f shell has several states in r²SCAN, and a calculation can end in one that is up to 0.1 eV per atom above the lowest, with another gap and another ranking of the magnetic orders.", "The moments on plutonium are the spins alone, without the orbital moment, which opposes the spin and is usually as large or larger. The real moments on plutonium, and their order, may be quite different, or they may vanish. With five 5f electrons plutonium's real moment is about 1 μB at most, and with six it is zero, so a larger spin here doesn't mean a larger real moment.", "r²SCAN puts the filled 5f levels of plutonium too high and the empty ones too low, so the real gap may be much wider than r²SCAN's, as it was by 1.5 to 2 eV in our tests of three dioxides.", "With spin–orbit coupling a gap in r²SCAN+U is usually too narrow, so it needn't be nearer the real one than the gap without."], "caution": "Some of these results are doubtful; see the notes after them.", "structure": {"cell": {"a": 9.318, "b": 6.837, "c": 7.925, "beta": 115.25}, "sites": [["Fe", "4a", 0, 0, 0], ["Pu", "4e", 0, 0.4524, 0.25], ["F", "4e", 0, 0.1055, 0.25], ["F", "8f", 0.0135, 0.3114, 0.9736], ["F", "8f", 0.2336, 0.0256, 0.6232]], "relaxed_in": "r²SCAN+U (U = 2.5 eV on Fe)", "starting_structure": "a calculated one from the Alexandria database"}, "values": {"magnetic_order": "antiferromagnetic", "kind_of_order_is_decided_in_this_method": true, "net_moment_μB_per_formula_unit": 0.0, "site_moments_μB": {"Fe": [3.43, -3.43], "Pu": [4.36, -4.36], "F3": [0.03, -0.03]}, "with_spin_orbit": {"sizes_of_spin_moments_μB": {"Fe": 3.43, "Pu": 4.22}}, "without_it_on_the_same_k_points": {"sizes_of_spin_moments_μB": {"Fe": 3.43, "Pu": 4.36}}, "list_of_orders": [{"order": "the ground state's order (spins opposed in half of the Fe–Pu pairs at 3.67 Å, all of the Fe–Fe pairs at 3.96 Å, all of the Pu–Pu pairs at 4.02 Å, 1/4 of the Fe–Pu pairs at 4.23 Å and half of the Pu–Pu pairs at 5.41 Å)", "energy_meV_per_magnetic_atom": -0.8}, {"order": "parallel spins", "energy_meV_per_magnetic_atom": 0}, {"order": "spins opposed in half of the Fe–Pu pairs at 3.67 Å, all of the Fe–Fe pairs at 3.96 Å, all of the Pu–Pu pairs at 4.02 Å, half of the Fe–Pu pairs at 4.23 Å and none of the Pu–Pu pairs at 5.41 Å", "energy_meV_per_magnetic_atom": 1.5}, {"order": "Fe opposed to Pu (spins opposed in all of the Fe–Pu pairs at 3.67 Å, none of the Fe–Fe pairs at 3.96 Å, none of the Pu–Pu pairs at 4.02 Å, all of the Fe–Pu pairs at 4.23 Å and none of the Pu–Pu pairs at 5.41 Å)", "energy_meV_per_magnetic_atom": 6.9}]}, "ground_state": {"method": "r²SCAN+U", "program": "dft", "energy_above_hull_meV_per_atom": 92}, "notes_on_the_results": {"notes": ["By their coarse meshes of k-points, the list's energies can be several meV off.", "Spins are opposed in half of the Fe–Pu pairs at 3.67 Å and in all of the Fe–Fe pairs at 3.96 Å. The spins form alternating (1 1 −2) layers, 3.4 Å apart. The pairs that F bridges at over 140° are Fe–F–Pu at 4.23 Å (177°), all parallel.", "This is the lowest state found from 11 collinear starts. The list's distances and energies, per Fe or Pu atom, are from rougher runs with fewer k-points, on the structure relaxed from parallel spins. With the full k-points, and relaxed only where that promised a gain, this state lies 0.8 meV per Fe or Pu atom below parallel spins. Relaxing this order promised next to no gain, so its structure is the one to which the parallel start relaxed. The list leaves out further states, from +1.6 up.", "The electrons with a U may settle in several states, and this is the lowest that a search found in this cell.", "The ground state's band edges weren't searched for again with spin–orbit coupling, so its gap with that may be too wide."]}}